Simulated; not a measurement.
{"formula": "MnTi2S6", "space_group": "C2/m", "property": "band gap and magnetic moments under pressure", "method": {"name": "r²SCAN+rVV10, from cells of slightly less and more volume with the shape and atoms relaxed, at 0 K", "program": "dft", "known_error": "In our tests of r²SCAN on nine mostly stiff crystals without moments, the gap's dE/d ln V was on average 1.0 eV from the measured one and its dE/dP 7 meV per GPa, though a soft crystal's error per GPa can be many times that, and those tests say nothing of a magnet's slopes."}, "notes": ["Its molecules, chains or layers are only weakly bound to one another, so the modulus, and any slope per GPa, is rough.", "The remaining notes are on the crystal's structure and ground state.", "r²SCAN+rVV10 can choose the wrong magnetic order, or give one to a crystal that really has none."], "caution": "The crystal's structure or ground state is in some doubt; see the notes after the results.", "structure": {"cell": {"a": 15.184, "b": 3.392, "c": 7.105, "beta": 107.03}, "sites": [["Mn", "2a", 0, 0, 0], ["Ti", "4i", 0.3335, 0, 0.6687], ["S", "4i", 0.1615, 0, 0.0872], ["S", "4i", 0.1671, 0, 0.5748], ["S", "4i", 0.4999, 0, 0.771]], "relaxed_in": "r²SCAN+rVV10", "starting_structure": "a calculated one from the Alexandria database"}, "values": {"gap_slope_with_pressure_meV_per_GPa": null, "gap_slope_with_log_volume_eV": null, "least_direct_gap_slope_with_log_volume_eV": 2.26, "log_moment_slope_with_log_volume": 0.23, "hydrostatic_bulk_modulus_GPa": 30.6}, "ground_state": {"method": "r²SCAN+rVV10", "program": "dft", "energy_above_hull_meV_per_atom": 23, "band_gap_eV": 0.15, "magnetic_order": "antiferromagnetic"}, "notes_on_the_results": {"notes": ["With 1% less and more volume (steps of 0.01 in ln V), and the shape and atoms relaxed, in the same magnetic order, the pressure changes by +0.33 and −0.29 GPa, which is a bulk modulus of 30.6 GPa. Each 1% of volume changes a by 0.52%, b by 0.13% and c by 0.53%, and the angles too.", "The r²SCAN+rVV10 gap changes by −25 meV when squeezed and by +20 meV when stretched. Those make no single slope, as the bottom of the conduction bands moves to another k-point when stretched. The squeezed side alone gives a dE/d ln V of 2.51 eV and the stretched side 1.95, and neither counts as a result.", "The least direct gap changes by −23 meV when squeezed and by +22 meV when stretched, so its dE/d ln V is 2.26 eV and its dE/dP is −73.6 meV per GPa.", "The integral of the spin density's size, which is 0.42 μB per atom, changes by −0.23% when squeezed and by +0.22% when stretched, so d ln m/d ln V is 0.23.", "The remaining notes are on the crystal's structure and ground state.", "Calculated moments can open a gap as narrow as this crystal's in one that is really a metal, as r²SCAN's do in TaSe₂, though a real gap may also be wider."]}, "run_times": {"this_property": ["r²SCAN+rVV10 relaxation in a fixed cell, 9 runs (18 atoms, 144 k-points, spin-polarised): from 12 s (2 steps) to 83 s (5 steps) on 16 vCPUs, summing to 4.0 min.", "r²SCAN+rVV10 single point with band energies, 3 runs (18 atoms, 144 k-points, bands at 111 k-points, spin-polarised): 23 to 27 s each on 16 vCPUs, summing to 75 s.", "Together these used 83 vCPU-minutes."]}}